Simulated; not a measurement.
{"formula": "KTl2VF6", "space_group": "P2_1/c", "property": "magnetic ground state among collinear orders", "method": {"name": "r²SCAN+U (U = 1 eV on V)", "program": "dft", "known_error": "On oxides and halides with a U in our tests, it told rightly whether a magnet has a net moment or is an antiferromagnet in 158 of 184, missed measured ordered moments by 0.3 μB on average, and gave an order to 10 of 11 that really have none. Its competing phases and elements may have used any of our builds. Put on one zero, their energies agreed within 0.13 meV per atom in nine of ten, but about one magnetic run in fifty ended in another state."}, "notes": ["The moments are spins alone, and a site's is that within a sphere whose radius is about 0.4 of its atom's shortest bond.", "The values with spin–orbit coupling rest on a further run, with no atom moved and the spins started along c. All the others leave it out.", "In our tests on five chlorides and bromides, the gap in r²SCAN with a U was up to 1.5 eV too narrow. We have tested no fluoride, whose gap may be several eV too narrow."], "caution": "Some of these results are doubtful; see the notes after them.", "structure": {"cell": {"a": 6.002, "b": 6.583, "c": 10.822, "beta": 124.63}, "sites": [["K", "2a", 0, 0, 0], ["Tl", "4e", 0.2248, 0.0315, 0.7336], ["V", "2d", 0.5, 0, 0.5], ["F", "4e", 0.2186, 0.1681, 0.4955], ["F", "4e", 0.2735, 0.7324, 0.9599], ["F", "4e", 0.3194, 0.0424, 0.2872]], "relaxed_in": "r²SCAN+U (U = 1 eV on V)", "starting_structure": "a calculated one from the Alexandria database"}, "values": {"magnetic_order": "ferromagnetic", "kind_of_order_is_decided_in_this_method": false, "net_moment_μB_per_formula_unit": 2.0, "magnetisation_T": 0.13, "site_moments_μB": {"V": 1.53}, "with_spin_orbit": {"sizes_of_spin_moments_μB": {"V": 1.53}, "net_spin_moment_μB_per_formula_unit": 2.0}, "without_it_on_the_same_k_points": {"sizes_of_spin_moments_μB": {"V": 1.53}, "net_spin_moment_μB_per_formula_unit": 2.0}}, "ground_state": {"method": "r²SCAN+U", "program": "dft", "energy_above_hull_meV_per_atom": 0}, "notes_on_the_results": {"notes": ["The lowest orders that were compared lie within 1 meV per magnetic atom of each other, so in this method the crystal would order only below about 10 K, if at all, unless other pairs of spins couple more strongly.", "The magnetic order is undecided, since the lowest states are too close to rank with confidence. One of them has opposed spins and no net moment, and the values are for another.", "This is the lowest state found from nine collinear starts. The gap depends on the order: in r²SCAN+U and on the same k-points, another state, with opposed spins and no net moment, has a gap that is 0.06 eV wider.", "The electrons with a U may settle in several states, and this is the lowest that a search found in this cell."]}}